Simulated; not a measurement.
{"material": "β-In₀.₂₅Ga₁.₇₅O₃/β-In₀.₅Ga₁.₅O₃ on β-In₀.₅Ga₁.₅O₃(010)", "family": "junctions of β-Ga₂O₃'s alloys", "design": {"substrate": "beta-In0.5Ga1.5O3", "face": "010", "first": "beta-In0.25Ga1.75O3", "second": "beta-In0.5Ga1.5O3"}, "junction": "β-In₀.₂₅Ga₁.₇₅O₃/β-In₀.₅Ga₁.₅O₃ on β-In₀.₅Ga₁.₅O₃(010)", "structure": "β-gallia", "substrate": "β-In₀.₅Ga₁.₅O₃", "face": "(010)", "method": {"program": "dft", "version": "0.2.0 for most permittivities and relaxations of superlattices", "settings": "PAW at 520 eV. Each layer is relaxed in r²SCAN as a strained bulk crystal. Its band edges are those of a dielectric-dependent hybrid, which is PBE0 with its share of exact exchange set once to the inverse of the layer's electronic permittivity in r²SCAN. r²SCAN adds the shifts from a finer k-mesh and from spin–orbit coupling. The potentials at the atoms of an r²SCAN superlattice line up the two layers, whose middles are held while the interfaces relax, and the barriers are the mean of its two interfaces'."}, "check_against_measurements": {"summary": "The barrier for electrons was compared with 10 measured junctions of β-(Al,Ga)₂O₃ on β-Ga₂O₃ (Bhuiyan et al., 2020, 2021 and 2023; Wakabayashi et al., 2018), each a valence offset from photoemission plus measured gaps, with up to 52% Al, which was rounded to eighths. Its mean error was 0.07 eV in a value and 0.12 eV in a change between two junctions, but nine of the ten come from one laboratory and are uncertain by 0.15 to 0.2 eV, and four are on (100), which isn't offered here since its calculated value depends by up to 0.2 eV on where the alloy's cell is cut. The barrier for holes, on which the type of alignment rests, failed its check, and the face's effect, alloys with In or more Al, other substrates and the gaps are unchecked.", "properties": {"barrier for electrons": {"bar": "met", "least_change_taken_as_resolved": "0.2 eV"}}, "failed": {"barrier for holes": "an error in a change of 0.133 eV, against a bar of 0.06 and 0.125 for predicting no change"}}, "warnings": "An alloy is one small ordered cell, the interfaces are undoped, and the atoms don't vibrate. Whether a layer could be grown, or would relax its strain, separate or take another structure, is untested.", "definitions": "The barrier for electrons is the second layer's conduction edge less the first's, and that for holes is the first's valence edge less the second's. Of the four methods, the last is the result, and the only one that the check against measurements speaks of. The substrate only sets the lattice in the plane. Strain is positive under tension, against a lattice that in an alloy is interpolated linearly between calculated ones.", "barriers_from_the_first_layer_into_the_second_eV": {"r²SCAN": {"electrons": -0.162, "holes": -0.01}, "HSE06": {"electrons": -0.171, "holes": -0.016}, "dielectric-dependent hybrid": {"electrons": -0.173, "holes": -0.017}, "that hybrid with spin–orbit coupling": {"electrons": -0.173, "holes": -0.016}}, "calculated_alignment": "between straddling and staggered, as one barrier is under 0.1 eV", "layers": [{"material": "β-In₀.₂₅Ga₁.₇₅O₃", "is_an_ordered_model_of_an_alloy": true, "strains_along_the_cell_vectors_in_the_plane_percent": [0.9, 1.46], "principal_strains_in_the_plane_percent": [0.76, 1.81], "strain_along_the_growth_percent": -0.77, "mean_bonds_A": {"In–O": 2.153, "Ga–O": 2.021, "Ga–O in tetrahedra": 1.855}, "electronic_permittivity_r2scan": 3.84, "share_of_exact_exchange": 0.26, "orbitals_of_the_edges_r2scan": {"valence": {"O 2p": 0.982, "Ga 4p": 0.007, "Ga 3d": 0.006}, "conduction": {"O 2s": 0.303, "O 2p": 0.014, "In 5s": 0.107, "Ga 4s": 0.561, "Ga 4p": 0.015}}, "gap_eV": {"r²SCAN": 2.652, "HSE06": 3.778, "dielectric-dependent hybrid": 4.589, "that hybrid with spin–orbit coupling": 4.59}, "structure_before_relaxing_A": {"symbols": ["O", "O", "O", "O", "O", "O", "O", "O", "O", "O", "O", "O", "In", "Ga", "Ga", "Ga", "Ga", "Ga", "Ga", "Ga"], "cell": [[5.914, 0.0, 0.0], [-2.803659, 12.302578, 0.0], [0.0, 0.0, 3.06248]], "positions": [[0.187936, 2.029925, 0.0], [2.844549, 2.128346, 0.0], [0.129283, 6.102079, 0.0], [2.981058, 6.200499, 0.0], [0.265792, 10.174232, 0.0], [2.922405, 10.272652, 0.0], [4.382887, 0.04921, 1.53124], [1.667622, 4.022943, 1.53124], [4.324234, 4.121364, 1.53124], [-1.213893, 8.181214, 1.53124], [1.44272, 8.279635, 1.53124], [-1.272546, 12.253367, 1.53124], [3.10376, 4.182876, 0.0], [0.006581, 8.119701, 0.0], [1.408411, 1.968412, 1.53124], [1.70193, 10.334165, 1.53124], [4.449301, 1.107232, 0.0], [-1.33896, 11.195346, 0.0], [0.06287, 5.044057, 1.53124], [3.047471, 7.258521, 1.53124]]}, "structure_after_relaxing_A": {"symbols": ["O", "O", "O", "O", "O", "O", "O", "O", "O", "O", "O", "O", "In", "Ga", "Ga", "Ga", "Ga", "Ga", "Ga", "Ga"], "cell": [[5.914, 0.0, 0.0], [-2.803659, 12.302578, 0.0], [0.0, 0.0, 3.062354]], "positions": [[0.150501, 1.864125, 0.0], [2.791278, 2.00179, 0.0], [0.194969, 6.172286, 0.0], [3.032006, 6.381603, 0.0], [0.253662, 10.17281, 0.0], [2.907363, 10.298758, 0.0], [4.358687, -0.000362, 1.531177], [1.541298, 3.948303, 1.531177], [4.477123, 4.153218, 1.531177], [-1.152484, 8.199212, 1.531177], [1.46761, 8.352804, 1.531177], [-1.305177, 12.184684, 1.531177], [3.065254, 4.218298, 0.0], [0.05976, 8.150485, 0.0], [1.353346, 1.841392, 1.531177], [1.676913, 10.361318, 1.531177], [4.407102, 1.026816, 0.0], [-1.360265, 11.157047, 0.0], [0.090769, 5.135855, 1.531177], [3.093696, 7.405337, 1.531177]]}}, {"material": "β-In₀.₅Ga₁.₅O₃", "is_an_ordered_model_of_an_alloy": true, "strains_along_the_cell_vectors_in_the_plane_percent": [0.0, 0.0], "principal_strains_in_the_plane_percent": [0.0, 0.0], "strain_along_the_growth_percent": 0.15, "mean_bonds_A": {"In–O": 2.15, "Ga–O": 2.029, "Ga–O in tetrahedra": 1.851}, "electronic_permittivity_r2scan": 3.85, "share_of_exact_exchange": 0.26, "orbitals_of_the_edges_r2scan": {"valence": {"O 2p": 0.986, "Ga 3d": 0.011}, "conduction": {"O 2s": 0.296, "O 2p": 0.023, "In 5s": 0.194, "Ga 4s": 0.474, "Ga 4p": 0.01}}, "gap_eV": {"r²SCAN": 2.48, "HSE06": 3.59, "dielectric-dependent hybrid": 4.399, "that hybrid with spin–orbit coupling": 4.401}, "structure_before_relaxing_A": {"symbols": ["O", "O", "O", "O", "O", "O", "O", "O", "O", "O", "O", "O", "In", "In", "Ga", "Ga", "Ga", "Ga", "Ga", "Ga"], "cell": [[5.914, 0.0, 0.0], [-2.803659, 12.302578, 0.0], [0.0, 0.0, 3.133]], "positions": [[0.187936, 2.029925, 0.0], [2.844549, 2.128346, 0.0], [0.129283, 6.102079, 0.0], [2.981058, 6.200499, 0.0], [0.265792, 10.174232, 0.0], [2.922405, 10.272652, 0.0], [4.382887, 0.04921, 1.5665], [1.667622, 4.022943, 1.5665], [4.324234, 4.121364, 1.5665], [-1.213893, 8.181214, 1.5665], [1.44272, 8.279635, 1.5665], [-1.272546, 12.253367, 1.5665], [3.10376, 4.182876, 0.0], [0.006581, 8.119701, 0.0], [1.408411, 1.968412, 1.5665], [1.70193, 10.334165, 1.5665], [4.449301, 1.107232, 0.0], [-1.33896, 11.195346, 0.0], [0.06287, 5.044057, 1.5665], [3.047471, 7.258521, 1.5665]]}, "structure_after_relaxing_A": {"symbols": ["O", "O", "O", "O", "O", "O", "O", "O", "O", "O", "O", "O", "In", "In", "Ga", "Ga", "Ga", "Ga", "Ga", "Ga"], "cell": [[5.914, 0.0, 0.0], [-2.803659, 12.302578, 0.0], [0.0, 0.0, 3.137597]], "positions": [[0.170061, 1.888547, -0.0], [2.790855, 1.981729, 0.0], [0.14617, 5.973282, 0.0], [2.964171, 6.329296, 0.0], [0.319486, 10.320848, 0.0], [2.94028, 10.414031, -0.0], [4.399977, 0.079452, 1.568798], [1.546366, 3.880806, 1.568798], [4.408834, 4.072004, 1.568798], [-1.298493, 8.230574, 1.568798], [1.563975, 8.421772, 1.568798], [-1.289636, 12.223125, 1.568798], [3.036907, 4.163199, -0.0], [0.073434, 8.139379, 0.0], [1.35342, 1.839714, 1.568798], [1.756921, 10.462864, 1.568798], [4.425716, 1.058387, 0.0], [-1.315375, 11.244191, -0.0], [0.053391, 4.984941, 1.568798], [3.05695, 7.317637, 1.568798]]}}], "superlattice": {"thicknesses_A": {"β-In₀.₂₅Ga₁.₇₅O₃": 10.7, "β-In₀.₅Ga₁.₅O₃": 11.0}, "atoms_held": [2, 5, 9, 12, 16, 19, 22, 25, 29, 32, 36, 39, 44, 47, 50, 53, 58, 61, 64, 67, 71, 74, 78, 81, 85, 88, 93, 96, 100, 103, 107, 110, 113, 116, 121, 124, 127, 130, 135, 138], "structure_before_relaxing_A": {"symbols": ["O", "O", "O", "O", "O", "O", "O", "O", "O", "O", "O", "O", "O", "O", "O", "O", "O", "O", "O", "O", "O", "O", "O", "O", "O", "O", "O", "O", "O", "O", "O", "O", "O", "O", "O", "O", "O", "O", "O", "O", "O", "O", "In", "In", "In", "In", "Ga", "Ga", "Ga", "Ga", "Ga", "Ga", "Ga", "Ga", "Ga", "Ga", "Ga", "Ga", "Ga", "Ga", "Ga", "Ga", "Ga", "Ga", "Ga", "Ga", "Ga", "Ga", "Ga", "Ga", "O", "O", "O", "O", "O", "O", "O", "O", "O", "O", "O", "O", "O", "O", "O", "O", "O", "O", "O", "O", "O", "O", "O", "O", "O", "O", "O", "O", "O", "O", "O", "O", "O", "O", "O", "O", "O", "O", "O", "O", "O", "O", "In", "In", "In", "In", "In", "In", "In", "Ga", "Ga", "Ga", "Ga", "Ga", "Ga", "Ga", "Ga", "Ga", "Ga", "Ga", "Ga", "Ga", "Ga", "Ga", "Ga", "Ga", "Ga", "Ga", "Ga", "Ga"], "cell": [[5.914, 0.0, 0.0], [-2.803659, 12.302578, 0.0], [0.0, 0.0, 21.699829]], "positions": [[0.150501, 1.864125, 0.0], [0.150501, 1.864125, 3.062354], [0.150501, 1.864125, 6.124708], [0.150501, 1.864125, 9.187062], [2.791278, 2.00179, 3.062354], [2.791278, 2.00179, 6.124708], [2.791278, 2.00179, 9.187062], [0.194969, 6.172286, 0.0], [0.194969, 6.172286, 3.062354], [0.194969, 6.172286, 6.124708], [0.194969, 6.172286, 9.187062], [3.032006, 6.381603, 3.062354], [3.032006, 6.381603, 6.124708], [3.032006, 6.381603, 9.187062], [0.253662, 10.17281, 0.0], [0.253662, 10.17281, 3.062354], [0.253662, 10.17281, 6.124708], [0.253662, 10.17281, 9.187062], [2.907363, 10.298758, 3.062354], [2.907363, 10.298758, 6.124708], [2.907363, 10.298758, 9.187062], [1.555028, 12.302216, 1.531177], [1.555028, 12.302216, 4.593531], [1.555028, 12.302216, 7.655885], [1.541298, 3.948303, 1.531177], [1.541298, 3.948303, 4.593531], [1.541298, 3.948303, 7.655885], [1.541298, 3.948303, 10.718239], [4.477123, 4.153218, 1.531177], [4.477123, 4.153218, 4.593531], [4.477123, 4.153218, 7.655885], [-1.152484, 8.199212, 1.531177], [-1.152484, 8.199212, 4.593531], [-1.152484, 8.199212, 7.655885], [-1.152484, 8.199212, 10.718239], [1.46761, 8.352804, 1.531177], [1.46761, 8.352804, 4.593531], [1.46761, 8.352804, 7.655885], [-1.305177, 12.184684, 1.531177], [-1.305177, 12.184684, 4.593531], [-1.305177, 12.184684, 7.655885], [-1.305177, 12.184684, 10.718239], [3.065254, 4.218298, 0.0], [3.065254, 4.218298, 3.062354], [3.065254, 4.218298, 6.124708], [3.065254, 4.218298, 9.187062], [0.05976, 8.150485, 3.062354], [0.05976, 8.150485, 6.124708], [0.05976, 8.150485, 9.187062], [1.353346, 1.841392, 1.531177], [1.353346, 1.841392, 4.593531], [1.353346, 1.841392, 7.655885], [1.676913, 10.361318, 1.531177], [1.676913, 10.361318, 4.593531], [1.676913, 10.361318, 7.655885], [1.676913, 10.361318, 10.718239], [4.407102, 1.026816, 0.0], [4.407102, 1.026816, 3.062354], [4.407102, 1.026816, 6.124708], [4.407102, 1.026816, 9.187062], [-1.360265, 11.157047, 3.062354], [-1.360265, 11.157047, 6.124708], [-1.360265, 11.157047, 9.187062], [0.090769, 5.135855, 1.531177], [0.090769, 5.135855, 4.593531], [0.090769, 5.135855, 7.655885], [3.093696, 7.405337, 1.531177], [3.093696, 7.405337, 4.593531], [3.093696, 7.405337, 7.655885], [3.093696, 7.405337, 10.718239], [0.170061, 1.888547, 12.287038], [0.170061, 1.888547, 15.424635], [0.170061, 1.888547, 18.562232], [2.790855, 1.981729, 12.287038], [2.790855, 1.981729, 15.424635], [2.790855, 1.981729, 18.562232], [2.790855, 1.981729, 0.0], [0.14617, 5.973282, 12.287038], [0.14617, 5.973282, 15.424635], [0.14617, 5.973282, 18.562232], [2.964171, 6.329296, 12.287038], [2.964171, 6.329296, 15.424635], [2.964171, 6.329296, 18.562232], [2.964171, 6.329296, 0.0], [0.319486, 10.320848, 12.287038], [0.319486, 10.320848, 15.424635], [0.319486, 10.320848, 18.562232], [2.94028, 10.414031, 12.287038], [2.94028, 10.414031, 15.424635], [2.94028, 10.414031, 18.562232], [2.94028, 10.414031, 0.0], [4.399977, 0.079452, 10.718239], [4.399977, 0.079452, 13.855836], [4.399977, 0.079452, 16.993433], [4.399977, 0.079452, 20.13103], [1.546366, 3.880806, 13.855836], [1.546366, 3.880806, 16.993433], [1.546366, 3.880806, 20.13103], [4.408834, 4.072004, 10.718239], [4.408834, 4.072004, 13.855836], [4.408834, 4.072004, 16.993433], [4.408834, 4.072004, 20.13103], [-1.298493, 8.230574, 13.855836], [-1.298493, 8.230574, 16.993433], [-1.298493, 8.230574, 20.13103], [1.563975, 8.421772, 10.718239], [1.563975, 8.421772, 13.855836], [1.563975, 8.421772, 16.993433], [1.563975, 8.421772, 20.13103], [-1.289636, 12.223125, 13.855836], [-1.289636, 12.223125, 16.993433], [-1.289636, 12.223125, 20.13103], [3.036907, 4.163199, 12.287038], [3.036907, 4.163199, 15.424635], [3.036907, 4.163199, 18.562232], [0.073434, 8.139379, 12.287038], [0.073434, 8.139379, 15.424635], [0.073434, 8.139379, 18.562232], [0.073434, 8.139379, 0.0], [1.35342, 1.839714, 10.718239], [1.35342, 1.839714, 13.855836], [1.35342, 1.839714, 16.993433], [1.35342, 1.839714, 20.13103], [1.756921, 10.462864, 13.855836], [1.756921, 10.462864, 16.993433], [1.756921, 10.462864, 20.13103], [4.425716, 1.058387, 12.287038], [4.425716, 1.058387, 15.424635], [4.425716, 1.058387, 18.562232], [-1.315375, 11.244191, 12.287038], [-1.315375, 11.244191, 15.424635], [-1.315375, 11.244191, 18.562232], [-1.315375, 11.244191, 0.0], [0.053391, 4.984941, 10.718239], [0.053391, 4.984941, 13.855836], [0.053391, 4.984941, 16.993433], [0.053391, 4.984941, 20.13103], [3.05695, 7.317637, 13.855836], [3.05695, 7.317637, 16.993433], [3.05695, 7.317637, 20.13103]]}, "structure_after_relaxing_A": {"symbols": ["O", "O", "O", "O", "O", "O", "O", "O", "O", "O", "O", "O", "O", "O", "O", "O", "O", "O", "O", "O", "O", "O", "O", "O", "O", "O", "O", "O", "O", "O", "O", "O", "O", "O", "O", "O", "O", "O", "O", "O", "O", "O", "In", "In", "In", "In", "Ga", "Ga", "Ga", "Ga", "Ga", "Ga", "Ga", "Ga", "Ga", "Ga", "Ga", "Ga", "Ga", "Ga", "Ga", "Ga", "Ga", "Ga", "Ga", "Ga", "Ga", "Ga", "Ga", "Ga", "O", "O", "O", "O", "O", "O", "O", "O", "O", "O", "O", "O", "O", "O", "O", "O", "O", "O", "O", "O", "O", "O", "O", "O", "O", "O", "O", "O", "O", "O", "O", "O", "O", "O", "O", "O", "O", "O", "O", "O", "O", "O", "In", "In", "In", "In", "In", "In", "In", "Ga", "Ga", "Ga", "Ga", "Ga", "Ga", "Ga", "Ga", "Ga", "Ga", "Ga", "Ga", "Ga", "Ga", "Ga", "Ga", "Ga", "Ga", "Ga", "Ga", "Ga"], "cell": [[5.914, 0.0, 0.0], [-2.803659, 12.302578, 0.0], [0.0, 0.0, 21.699829]], "positions": [[0.164506, 1.878744, -0.031995], [0.154065, 1.876652, 3.060473], [0.150501, 1.864125, 6.124708], [0.159369, 1.875245, 9.198624], [2.792059, 1.991619, 3.073971], [2.791278, 2.00179, 6.124708], [2.794428, 1.993149, 9.18514], [0.171625, 5.9928, -0.053995], [0.180304, 6.148931, 3.037034], [0.194969, 6.172286, 6.124708], [0.180917, 6.150036, 9.219301], [3.003375, 6.337832, 3.091361], [3.032006, 6.381603, 6.124708], [3.004159, 6.338024, 9.17067], [0.311891, 10.304632, -0.023283], [0.263604, 10.190111, 3.065219], [0.253662, 10.17281, 6.124708], [0.26082, 10.192641, 9.184581], [2.909305, 10.339657, 3.065834], [2.907363, 10.298758, 6.124708], [2.90834, 10.350933, 9.193333], [1.577366, 12.342123, 1.517512], [1.555028, 12.302216, 4.593531], [1.558368, 12.314794, 7.662004], [1.544673, 3.910387, 1.527969], [1.541298, 3.948303, 4.593531], [1.540323, 3.946166, 7.655642], [1.545545, 3.912788, 10.733242], [4.44731, 4.105114, 1.516861], [4.477123, 4.153218, 4.593531], [4.479619, 4.1514, 7.657234], [-1.228109, 8.223053, 1.674623], [-1.152484, 8.199212, 4.593531], [-1.156596, 8.189205, 7.63695], [-1.224772, 8.220121, 10.583217], [1.512852, 8.382438, 1.62398], [1.46761, 8.352804, 4.593531], [1.469601, 8.352366, 7.654647], [-1.298109, 12.203654, 1.528792], [-1.305177, 12.184684, 4.593531], [-1.302542, 12.18888, 7.654542], [-1.296966, 12.205741, 10.734079], [3.04184, 4.191006, -0.021421], [3.06251, 4.187005, 3.067484], [3.065254, 4.218298, 6.124708], [3.063978, 4.186009, 9.188604], [0.068804, 8.158804, 3.103495], [0.05976, 8.150485, 6.124708], [0.064869, 8.163124, 9.143711], [1.353549, 1.838698, 1.5184], [1.353346, 1.841392, 4.593531], [1.354141, 1.839044, 7.657205], [1.715707, 10.414884, 1.523557], [1.676913, 10.361318, 4.593531], [1.680697, 10.379348, 7.664193], [1.71697, 10.416263, 10.742511], [4.418294, 1.051686, -0.02844], [4.415101, 1.033815, 3.065984], [4.407102, 1.026816, 6.124708], [4.418124, 1.038067, 9.197029], [-1.347213, 11.166735, 3.057803], [-1.360265, 11.157047, 6.124708], [-1.346474, 11.176856, 9.198354], [0.074288, 5.055692, 1.53684], [0.090769, 5.135855, 4.593531], [0.092141, 5.13619, 7.664045], [3.076559, 7.363916, 1.571443], [3.093696, 7.405337, 4.593531], [3.092067, 7.39125, 7.658634], [3.075527, 7.366229, 10.693147], [0.164528, 1.878496, 12.299293], [0.170061, 1.888547, 15.424635], [0.167315, 1.892489, 18.554519], [2.790712, 1.992851, 12.284268], [2.790855, 1.981729, 15.424635], [2.789376, 1.980454, 18.557547], [2.790249, 1.989631, -0.017707], [0.171958, 5.992648, 12.319909], [0.14617, 5.973282, 15.424635], [0.14864, 5.977643, 18.550191], [3.002375, 6.376182, 12.268202], [2.964171, 6.329296, 15.424635], [2.97049, 6.33495, 18.565153], [3.003963, 6.369386, 0.002763], [0.309466, 10.305885, 12.290288], [0.319486, 10.320848, 15.424635], [0.321473, 10.317749, 18.550942], [2.936249, 10.368126, 12.292712], [2.94028, 10.414031, 15.424635], [2.943384, 10.401873, 18.552404], [2.937824, 10.361851, -0.022795], [4.380325, 0.041856, 10.746849], [4.396175, 0.068514, 13.86111], [4.399977, 0.079452, 16.993433], [4.397866, 0.064483, 20.112926], [1.549846, 3.882325, 13.855625], [1.546366, 3.880806, 16.993433], [1.550155, 3.882367, 20.117038], [4.445063, 4.112676, 10.744933], [4.407442, 4.074301, 13.857054], [4.408834, 4.072004, 16.993433], [4.41167, 4.067747, 20.114156], [-1.292193, 8.241491, 13.841519], [-1.298493, 8.230574, 16.993433], [-1.298347, 8.254364, 20.139165], [1.512036, 8.388039, 10.638263], [1.553626, 8.419138, 13.847366], [1.563975, 8.421772, 16.993433], [1.552905, 8.41824, 20.130547], [-1.29211, 12.22093, 13.855838], [-1.289636, 12.223125, 16.993433], [-1.293437, 12.217085, 20.114979], [3.040909, 4.196003, 12.287883], [3.036907, 4.163199, 15.424635], [3.035416, 4.168023, 18.554604], [0.059423, 8.132482, 12.244831], [0.073434, 8.139379, 15.424635], [0.069859, 8.13684, 18.565589], [0.060615, 8.131072, 0.024824], [1.355051, 1.842237, 10.746347], [1.354164, 1.842343, 13.858975], [1.35342, 1.839714, 16.993433], [1.357162, 1.83898, 20.113384], [1.749932, 10.446988, 13.863799], [1.756921, 10.462864, 16.993433], [1.750855, 10.445543, 20.111873], [4.417415, 1.051201, 12.29812], [4.425716, 1.058387, 15.424635], [4.42527, 1.059666, 18.555986], [-1.331132, 11.22872, 12.298696], [-1.315375, 11.244191, 15.424635], [-1.31508, 11.234418, 18.551799], [-1.330578, 11.222889, -0.031363], [0.074427, 5.060614, 10.724975], [0.054089, 4.983313, 13.863312], [0.053391, 4.984941, 16.993433], [0.055073, 4.979842, 20.107941], [3.057872, 7.332819, 13.856797], [3.05695, 7.317637, 16.993433], [3.057779, 7.337446, 20.125661]]}}, "run_times": ["r²SCAN relaxation of a strained layer in the DFT code, 2 runs (20 atoms): 26 to 40 s each on 16 vCPUs (AMD EPYC).", "r²SCAN bands and permittivity of a strained layer in the DFT code, 2 runs (20 atoms): 91 to 101 s each on 16 vCPUs (AMD EPYC).", "r²SCAN, HSE06, dielectric-dependent hybrid and spin–orbit levels of a strained layer in the DFT code, 2 runs (20 atoms): 65 to 75 s each on 16 vCPUs (AMD EPYC).", "r²SCAN relaxation of the superlattice (140 atoms): 114 s on 16 vCPUs (AMD EPYC)."]}